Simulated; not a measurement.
{"formula": "AgHfGeO5", "space_group": "C2/c", "property": "band gap", "method": {"name": "HSE06, without phonons or spin–orbit coupling, but for the values that name the coupling", "program": "dft", "known_error": "We have no test on such magnets, and in our tests on 44 magnetic insulators of 3d metals HSE06 missed the measured gap by 0.7 eV on average."}, "notes": ["Whether the gap is direct is judged in the zone of the magnetic cell, which is twice as large as the crystal's primitive cell and folds its bands.", "That is with the moments along c, and is only an estimate, since a magnet's band edges may be other states in the two methods.", "The remaining notes are on the crystal's structure and ground state.", "r²SCAN can choose the wrong magnetic order, or give one to a crystal that really has none."], "structure": {"cell": {"a": 6.477, "b": 9.158, "c": 7.646, "beta": 113.1}, "sites": [["Ag", "4e", 0, 0.3193, 0.25], ["Hf", "4a", 0, 0, 0], ["Ge", "4e", 0, 0.6877, 0.25], ["O", "4e", 0, 0.0873, 0.25], ["O", "8f", 0.1389, 0.1931, 0.6484], ["O", "8f", 0.1788, 0.4238, 0.9279]], "relaxed_in": "r²SCAN", "starting_structure": "a calculated one from the Alexandria database"}, "values": {"band_gap_eV": 2.12, "gap_type": "indirect", "least_direct_gap_eV": 2.24, "band_gap_with_spin_orbit_eV": 2.11, "sizes_of_the_largest_moments_within_atomic_spheres_μB": {"Ag": 0.48, "O": 0.22}}, "ground_state": {"method": "r²SCAN", "program": "dft", "energy_above_hull_meV_per_atom": 91, "band_gap_eV": 0.83, "band_gap_with_spin_orbit_eV": 0.83, "magnetic_order": "antiferromagnetic"}, "notes_on_the_results": {"notes": ["The gap with spin–orbit coupling is HSE06's, less the 0.01 eV that the coupling takes from the gap in r²SCAN on this structure."]}, "run_times": {"this_property": ["HSE06 single point with band energies (32 atoms, 24 k-points, bands at 8 k-points, spin-polarised): 93 s on 32 vCPUs (AMD EPYC)."]}}